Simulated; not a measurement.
{"formula": "TaV2Ga2", "space_group": "P4/mbm", "property": "optical response and colour of a metal", "method": {"name": "r²SCAN", "program": "dft", "known_error": "In our tests on 21 metals, its reflectance near 633 nm missed the measured one by 4 percentage points in the median, but by 19 to 28 in copper, TiN and AuAl₂, and in an earlier test by 38 in VN."}, "notes": ["The spectrum is that of independent particles, without local fields or spin–orbit coupling. The free electrons' damping isn't calculated, but taken as 0.1 eV. The transitions between bands are smeared by 0.1 eV, and their lifetimes, which would smooth peaks and dips, are left out.", "A reflectance is a flat surface's at normal incidence, and the colour is that of its mirror reflection in daylight. They and ε are means over polarisations. The film is free-standing and has that mean ε, and the sunlight is AM1.5G. The sphere is far smaller than the wavelength, and a value for a range is a mean over photon energy.", "These are the figures of the magnetic order that is given, and can change much with that order. The plasma energy and colour can be far off if the moments are false. Its magnetic order, with its orbitals, has less symmetry than the structure, and so adds to any difference between polarisations. Domains, or warmth, would average that part out.", "The lowest plasmon is taken as the first energy at which ε₁ rises through zero with an ε₂ under 2, or under 5 if that zero is sharp. The strongest peak of energy loss can lie far higher. Over 8 eV ε₁ often grazes zero, so the plasmon can be many eV wide, and another zero could have counted. Its energy hasn't been tested against measurement."], "caution": "The crystal's structure or ground state is in some doubt; see the notes after the results.", "structure": {"cell": {"a": 6.789, "c": 3.225}, "sites": [["Ta", "2a", 0, 0, 0], ["V", "4h", 0.1751, 0.6751, 0.5], ["Ga", "4g", 0.3738, 0.8738, 0]], "relaxed_in": "r²SCAN", "starting_structure": "a calculated one from the Alexandria database"}, "values": {"unscreened_plasma_energy_of_free_electrons_eV": 2.99, "polarisation_of_plasmon_and_onset": "along c", "lowest_plasmon_eV": 19.22, "interband_onset_eV": null, "reflectance_percent": {"450 nm": 51, "550 nm": 51, "633 nm": 53, "650 nm": 53}, "permittivity_at_633_nm": {"ε1": 4.5, "ε2": 23}, "interband_ε2": {"0.5 eV": 45, "0.75 eV": 40, "1 eV": 34, "1.25 eV": 28, "1.5 eV": 26, "2 eV": 22, "3 eV": 15, "5 eV": 8.7}, "colour_CIELAB": {"L*": 77, "a*": 1, "b*": 1, "C*": 1}, "sunlight_absorbed_by_an_opaque_piece_percent": 45, "daylight_through_a_10_nm_film_percent": 22, "width_of_hyperbolic_range_eV": null, "absorption_of_a_small_sphere_in_water_um2_per_um3": {"400 to 700 nm": 13, "700 to 1350 nm": 4.6}, "mean_interband_ε2_from_800_to_2500_nm": 34}, "ground_state": {"method": "r²SCAN", "program": "dft", "energy_above_hull_meV_per_atom": 68, "magnetic_order": "antiferromagnetic"}, "notes_on_the_results": {"notes": ["The free electrons' plasma energy is 2.99 eV (2.2 across c and 4.1 along c). The plasmon is given for light polarised along c, where the crystal conducts best. That polarisation's ε₁ first rises through zero at 0.92 eV, but with an ε₂ of 33 that is too damped to count as a plasmon. The lowest zero that is sharp, or has little loss, is the plasmon at 19.22 eV.", "For light polarised along c, the ε₂ of the transitions between bands is already over 1 at 0.3 eV, the lowest energy that is looked at, so no onset is given. A clear window, in which it stays under 1 just above the plasmon, is looked for only where the plasmon lies under 5 eV.", "The absorption of a small sphere of it in water has no strong, clear peak between 0.5 and 5 eV, but rises to 53 μm² per μm³ by 5 eV. The sphere's plasmon needs ε₁ near −3.5 and a small ε₂.", "From 3.53 eV to 5.59 eV, ε₁ is negative for one polarisation and positive for another, and that is the widest of several such stretches. But to count as hyperbolic it has to be larger in size than ε₂ in both, and no such range is 0.05 eV wide. Within that stretch it comes nearest at 3.96 eV, where ε is −1.8 + 11i across c and 1.8 + 10i along c.", "The order of its spins splits polarisations that the structure makes alike, so its contrast between polarisations and any hyperbolic range may owe something to that order, and aren't given as values.", "The remaining notes are on the crystal's structure and ground state.", "Only some starts reach its moments, and DFT often gives such a metal moments that the real one lacks, so this one's may not be real."]}, "run_times": {"this_property": ["r²SCAN single point with independent-particle optics (10 atoms, 550 k-points, 275-point k-mesh for the optics, 143 bands, k·p interpolation between the k-points, spin-polarised): 82 s on 16 vCPUs (AMD EPYC)."]}}